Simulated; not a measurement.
{"formula": "Rb2Ni2PtS4", "space_group": "Fmmm", "property": "orbital make-up of the electronic states", "method": {"name": "r²SCAN, with Löwdin's projections of the states", "program": "our DFT code", "known_error": "In our tests on 61 crystals, our DFT code and VASP agreed within 0.05 eV on a centre and 1 point on a share nine times in ten, but another choice of orbitals often changes a share by 10 to 60% of itself, and typically moves a centre by 0.1 eV, or by 0.3 for an early metal's d and 0.7 for a metal's p."}, "notes": ["Our DFT code projects the states on free atoms' orbitals, made orthogonal by Löwdin's method, and our own script averages over energy, so counts and shares are approximate.", "A shell's centre is the mean energy of the middle 80% of its filled states, over all its element's atoms, and its marks are the means around their 10% and 90% points. Its count includes its share of the bonds, so a formally empty shell has one too.", "Energies are from the valence-band top, and states are counted down to −12 eV, or −17 for Rb 4p and S 3p. A shell may have gaps between its marks, so its centre is a mean and needn't be a level. Weight in a distant band can pull a mark far out, and the centre too.", "The shares of the highest filled and the lowest empty state are means over any states that are degenerate with them. Those within 0.3 eV can differ, since a flatter band nearby can outweigh that state.", "The rest of the states lies in shells that aren't named, such as most elements' outer s, or in no orbital, as between the atoms. Most metals' empty p shells aren't projected on, so their neighbours' counts and shares take in part of that weight.", "These states are calculated without spin–orbit coupling, which would split Pt 5d and Rb 4p.", "The remaining notes are on the crystal's structure and ground state.", "The gap in r²SCAN is typically 20 to 30% too narrow, by our tests."], "structure": {"cell": {"a": 5.859, "b": 10.541, "c": 13.53}, "sites": [["Rb", "8i", 0, 0, 0.3412], ["Ni", "8e", 0.25, 0.25, 0], ["Pt", "4a", 0, 0, 0], ["S", "16m", 0, 0.1741, 0.1078]], "relaxed_in": "r²SCAN", "starting_structure": "a calculated one from the Open Quantum Materials Database"}, "values": {"filled_shells": {"Rb 4p": {"electrons_per_atom": 6.0, "centre_eV": -11.52, "lower_mark_eV": -11.7, "upper_mark_eV": -11.4}, "Ni 3d": {"electrons_per_atom": 8.7, "centre_eV": -1.37, "lower_mark_eV": -3.9, "upper_mark_eV": -0.2}, "Pt 5d": {"electrons_per_atom": 8.7, "centre_eV": -2.91, "lower_mark_eV": -5.5, "upper_mark_eV": -0.8}, "S 3p": {"electrons_per_atom": 4.7, "centre_eV": -3.6, "lower_mark_eV": -5.7, "upper_mark_eV": -0.9}}, "shares_within_0.3_eV_of_the_valence_band_top_percent": {"Ni 3d": 58, "S 3p": 25, "Pt 5d": 14, "the rest": 4}, "shares_within_0.3_eV_of_the_conduction_band_bottom_percent": {"S 3p": 43, "Ni 3d": 43, "Pt 5d": 3, "the rest": 11}, "shares_of_the_highest_filled_state_percent": {"Ni 3d": 70, "Pt 5d": 13, "S 3p": 12, "the rest": 6}, "shares_of_the_lowest_empty_state_percent": {"Ni 3d": 43, "S 3p": 38, "Pt 5d": 3, "the rest": 16}}, "ground_state": {"method": "r²SCAN", "program": "our DFT code", "energy_above_hull_meV_per_atom": 10, "magnetic_order": "none"}, "notes_on_the_results": {"notes": ["The highest energy at which Rb 4p holds most of the states is −11.32 eV, and the next band begins 4.85 eV above that."]}, "run_times": {"this_property": ["Our DFT code, r²SCAN single point with density of states (9 atoms, 6×6×6 k-mesh, 12×12×12 k-mesh for the density of states): 12 s on 16 vCPUs (AMD EPYC)."]}}